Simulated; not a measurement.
{"formula": "Mg3CoCl8", "space_group": "R-3m", "property": "magnetic ordering temperature, exchange couplings and magnons", "method": {"name": "r²SCAN+U+rVV10 (U = 2.3 eV on Co) fit to collinear orders' energies, with a classical Monte Carlo", "program": "The DFT code and UppASD 6.0.2", "known_error": "On oxides and fluorides with a U it was mostly too low, and came within a quarter of the measured ordering temperature for 7 of 9 in our first test but only 1 of 11 in a second, where it gave 0.1 to 2 times the measured one, and it was far too high for a ferromagnetic iodide."}, "notes": ["These values belong to the calculated collinear order, which may well not be the real one, and another order would have others.", "The couplings are from the energies of collinear orders, with the relaxed crystal held. 6 runs were made, in cells of up to 24 atoms. The k-meshes have 24 points.", "The model leaves out anisotropy, which can hold a collinear order against a small gain.", "The Curie–Weiss temperature is much rougher than an ordering temperature, and can have the wrong sign where couplings compete.", "A coupling's neighbours are the number of such pairs that an atom of its first site has, on average.", "With the same couplings, quantum spins S would have mean-field and Curie–Weiss temperatures (S + 1)/S times as large as these classical ones.", "With a U the couplings and magnons may still be too strong. Classical spins order too low, which can hide that in the temperature.", "The remaining notes are on the crystal's structure and ground state.", "In our tests on five chlorides and bromides, the gap in r²SCAN with a U was up to 1.5 eV too narrow.", "r²SCAN+U+rVV10 can choose the wrong magnetic order, or give one to a crystal that really has none."], "caution": "Some of these results are doubtful; see the notes after them.", "values": {"neel_temperature_K": null, "mean_field_temperature_K": null, "curie_weiss_temperature_K": -9.6, "model_keeps_the_order": false, "magnon_bandwidth_meV": null, "mean_spins_with_what_they_induce_μB": {"Co": 3.0}, "chief_couplings": [{"pair": "Co–Co", "distance_Å": 7.15, "neighbours": 6, "spins": "67% opposed", "J_meV": -0.13}, {"pair": "Co–Co", "distance_Å": 7.21, "neighbours": 6, "spins": "67% opposed", "J_meV": -0.28}]}, "structure": {"cell": {"a": 7.209, "c": 17.446}, "sites": [["Mg", "9d", 0.5, 0, 0.5], ["Co", "3b", 0, 0, 0.5], ["Cl", "6c", 0, 0, 0.2452], ["Cl", "18h", 0.1647, 0.8353, 0.5777]], "relaxed_in": "r²SCAN+U+rVV10 (U = 2.3 eV on Co)", "starting_structure": "a calculated one from the Alexandria database"}, "ground_state": {"method": "r²SCAN+U+rVV10", "program": "dft", "energy_above_hull_meV_per_atom": 2, "magnetic_order": "antiferromagnetic"}, "notes_on_the_results": {"notes": ["They are fitted to E = −Σ J e·e over pairs of unit vectors, so a positive J favours parallel spins. There are 2 couplings, out to 7.2 Å, which take in those of longer bonds. The fit misses the energies by 0.00 meV per spin, where those energies span 1.7 meV per spin.", "All of one atom's couplings add up to: Co +0.83 meV. In such a sum each counts as positive where it favours this order. In the model, parallel spins lie 1.7 meV per spin above this order, with the structure held.", "Cooled in UppASD, the model ends in a spiral or canted state, 0.04 meV per spin below this order. That gain is 9.2% of the cooled state's energy. In that state the Co–Co pairs at 7.21 Å that are parallel in this order have a mean cosine of −0.31, and the Co–Co pairs at 7.21 Å that are opposed in this order have a mean cosine of −0.56.", "In a classical Monte Carlo (UppASD) the cooled state orders at 1.2 K, against 3.5 K in mean field. Since that state isn't the collinear order that was calculated, neither of its temperatures is given as a value. In one direction the order has next to no stiffness, so the Monte Carlo's figure depends much on the shape of the sample that was simulated, and isn't given as a value.", "The remaining notes are on the crystal's structure and ground state.", "The crystal's relaxation began in space group C2/m with 12 atoms in the primitive cell, and ended within 0.03 Å of the higher symmetry of space group R-3m.", "The spins lie 7.2 Å or more apart and hardly couple, so they would be paramagnetic at all but the lowest temperatures."]}, "run_times": {"this_property": ["r²SCAN+U+rVV10 single point, 6 runs (24 atoms, 24 k-points, spin-polarised): 10 to 22 s each on 16 vCPUs (Intel Xeon), summing to 94 s.", "UppASD, classical Heisenberg Monte Carlo temperature scan with the model's ground state (2 spins and 12 couplings per cell, supercells of some thousands of spins): 44 s on 16 vCPUs (AMD EPYC).", "Together these used 37 vCPU-minutes."]}}